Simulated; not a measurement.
{"formula": "BaTm2CuO5", "space_group": "Pnma", "property": "the electronic and static permittivities, Born charges and optical vibrations at Γ", "method": {"name": "the dielectric response, starting from the crystal as relaxed in HSE06", "program": "Our DFT code and perhaps", "run_in": "HSE06", "as_run": ["Our DFT code calculated the response to a field by perturbation theory in HSE06, for the relaxed crystal, in its magnetic order and averaged over that order's domains."], "by_quantity": ["birefringence: HSE06, of the electrons alone, at long wavelengths; in size", "refractive index: HSE06, of the electrons alone, at long wavelengths"], "in_general": "Perturbation theory gives the electronic permittivity and, except in most magnets, the Born charges. Where it can't take the ground state's functional, another stands in. Harmonic vibrations give the ions' part. Against measurements, r²SCAN's electronic permittivity was typically 5% off (HSE06's 2%), at worst 31% high or 66% low, and the top frequency 3%. Across 120 crystals, r²SCAN's static permittivity was typically 4% off below 20, and 21% above. Our DFT code gives the electrons' response and force constants. A repeat uses VASP. Our own scripts take slopes where runs give only forces or Berry phases, impose symmetry and sum rules, find the modes, and apply Gonze and Lee's formulas.", "caveats": ["Our PAW files hold the 4f electrons of Tm in the core, as those of a trivalent ion, so its 4f moments and levels are left out unless a method treats that shell by name."]}, "structure": {"cell": {"a": 12.002, "b": 5.588, "c": 7.057}, "sites": [["Ba", "4c", 0.0958, 0.25, 0.07], ["Tm", "4c", 0.2123, 0.25, 0.6161], ["Tm", "4c", 0.4264, 0.25, 0.8971], ["Cu", "4c", 0.3397, 0.25, 0.2851], ["O", "4c", 0.3991, 0.25, 0.5852], ["O", "8d", 0.0683, 0.5048, 0.6615], ["O", "8d", 0.2277, 0.0029, 0.3583]], "relaxed_in": "HSE06", "starting_structure": "a calculated one from the Materials Project"}, "values": {"electronic_permittivity": 4.17, "static_permittivity": null, "refractive_index": 2.042, "birefringence": 0.053, "lowest_optical_vibration_at_Γ_in_cm⁻¹": null, "highest_vibration_at_Γ_without_the_longitudinal_shift_in_cm⁻¹": null, "highest_vibration_at_Γ_with_the_longitudinal_shift_in_cm⁻¹": null}, "notes_on_the_results": {"notes": ["Our DFT code calculated the response to a field by perturbation theory in HSE06, for the relaxed crystal, in its magnetic order and averaged over that order's domains.", "Electronic permittivity ε∞, with the ions held: 4.25 along a, 4.23 along b and 4.03 along c, with a mean of 4.17. Well below the gap and above the vibrations, the mean gives a refractive index of 2.042, and the birefringence is 0.053.", "Born charges in e, as means over directions, with their range over an element's sites: Ba +2.79, Tm +3.63 to +3.92, Cu +1.75, O −2.59 to −2.36.", "The run for the vibrations at Γ was stopped at our time limit, so neither they nor the static permittivity are given."]}, "run_times": {"this_calculation": ["Our DFT code, HSE06 DFPT Γ-point phonons with their ground state, unfinished (72 atoms, 4 k-points, spin-polarised): 10 h on 32 vCPUs (AMD EPYC).", "Our DFT code, HSE06 single point (72 atoms, 6 k-points, spin-polarised): 2.4 h on 16 vCPUs (AMD EPYC).", "Our DFT code, HSE06 DFPT permittivity and Born charges with their ground state (72 atoms, 6 k-points, spin-polarised): 7.1 h on 32 vCPUs (AMD EPYC).", "Together these used 586 vCPU-hours."]}}